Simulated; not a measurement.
{"formula": "CeScO3", "space_group": "Pnma", "property": "infrared spectrum", "method": {"name": "r²SCAN+U (U = 1 eV on Ce), from the harmonic vibrations at Γ and the Born charges, with those charges from Berry phases, and with the electronic permittivity in HSE06", "program": "dft", "known_error": "In our tests of r²SCAN on 200 measured infrared and Raman lines of 41 crystals, half of the frequencies were within 1.6% and nine in ten within 7%, soft ones worst, but no intensity was compared with a measurement; none of those tests was on a magnet."}, "notes": ["In our tests HSE06's electronic permittivity was 5% below the measured one in MnO, and 7 to 25% below PBEsol+U's in four oxides.", "By symmetry, the optical modes are 7Ag + 5B1g + 7B2g + 5B3g, seen in Raman spectra alone; 9B1u + 7B2u + 9B3u, seen in infrared spectra alone; and 8Au, seen in neither.", "Only a few kinds of bond are examined in naming a mode's motion, so it may also stretch others.", "The lines are at their harmonic, transverse frequencies. Stability away from Γ wasn't calculated. Intensities are areas, averaged over directions and for a mole of the formula as it's written. A relative one has the largest as 100, and is null where symmetry forbids the line. Brackets give the direction of the field that is absorbed. Only the main shares of the kinetic energy are given.", "The remaining notes are on the crystal's structure and ground state.", "In our tests on UO₂, CeO₂ and CeF₃, the gap in r²SCAN+U was about 1 to 3 eV too narrow (against the measured gaps in Chen and Kaltsoyannis, J. Phys. Chem. C 126, 11426, 2022; Lukens et al., Chemical Science, 2023; and Itoh et al., Journal of Luminescence, 2009).", "r²SCAN+U can choose the wrong magnetic order, or give one to a crystal that really has none."], "caution": "Some of these results are doubtful; see the notes after them.", "structure": {"cell": {"a": 5.808, "b": 8.049, "c": 5.626}, "sites": [["Ce", "4c", 0.0527, 0.25, 0.4877], ["Sc", "4a", 0, 0, 0], ["O", "4c", 0.4623, 0.25, 0.6045], ["O", "8d", 0.201, 0.5546, 0.6999]], "relaxed_in": "r²SCAN+U (U = 1 eV on Ce)", "starting_structure": "a calculated one from the Materials Project"}, "values": {"infrared_active_lines": 25, "strongest_line_cm-1": 47, "its_intensity_km_per_mol": 744, "total_intensity_km_per_mol": 5889, "highest_polar_longitudinal_frequency_cm-1": 671, "lines": [{"frequency_cm-1": 47, "symmetry": "B2u (∥ b)", "relative_intensity": 100, "raman_active": false, "kinetic_energy": "O 73%, Ce 24%"}, {"frequency_cm-1": 75, "symmetry": "Au", "relative_intensity": null, "raman_active": false, "kinetic_energy": "Ce 89%"}, {"frequency_cm-1": 107, "symmetry": "B3u (∥ a)", "relative_intensity": 0, "raman_active": false, "kinetic_energy": "Ce 83%"}, {"frequency_cm-1": 108, "symmetry": "Ag", "relative_intensity": null, "raman_active": true, "kinetic_energy": "Ce 98%"}, {"frequency_cm-1": 111, "symmetry": "B1u (∥ c)", "relative_intensity": 0, "raman_active": false, "kinetic_energy": "Ce 86%"}, {"frequency_cm-1": 112, "symmetry": "B2g", "relative_intensity": null, "raman_active": true, "kinetic_energy": "Ce 98%"}, {"frequency_cm-1": 112, "symmetry": "B3g", "relative_intensity": null, "raman_active": true, "kinetic_energy": "Ce 93%"}, {"frequency_cm-1": 127, "symmetry": "Ag", "relative_intensity": null, "raman_active": true, "kinetic_energy": "Ce 71%, O 29%"}, {"frequency_cm-1": 143, "symmetry": "B1g", "relative_intensity": null, "raman_active": true, "kinetic_energy": "Ce 74%, O 26%"}, {"frequency_cm-1": 151, "symmetry": "B2g", "relative_intensity": null, "raman_active": true, "kinetic_energy": "Ce 98%"}, {"frequency_cm-1": 157, "symmetry": "B1u (∥ c)", "relative_intensity": 62, "raman_active": false, "kinetic_energy": "O 54%, Ce 32%"}, {"frequency_cm-1": 161, "symmetry": "Au", "relative_intensity": null, "raman_active": false, "kinetic_energy": "O 59%, Sc 32%"}, {"frequency_cm-1": 178, "symmetry": "B3u (∥ a)", "relative_intensity": 60, "raman_active": false, "kinetic_energy": "O 43%, Ce 38%, Sc 19%"}, {"frequency_cm-1": 184, "symmetry": "B2u (∥ b)", "relative_intensity": 2, "raman_active": false, "kinetic_energy": "Sc 70%, O 24%"}, {"frequency_cm-1": 186, "symmetry": "B1g", "relative_intensity": null, "raman_active": true, "kinetic_energy": "O 84%, Ce 16%"}, {"frequency_cm-1": 207, "symmetry": "Ag", "relative_intensity": null, "raman_active": true, "kinetic_energy": "O 70%, Ce 30%"}, {"frequency_cm-1": 218, "symmetry": "Au", "relative_intensity": null, "raman_active": false, "kinetic_energy": "O 51%, Sc 49%"}, {"frequency_cm-1": 231, "symmetry": "Au", "relative_intensity": null, "raman_active": false, "kinetic_energy": "Sc 69%, O 31%"}, {"frequency_cm-1": 232, "symmetry": "B3u (∥ a)", "relative_intensity": 4, "raman_active": false, "kinetic_energy": "O 64%, Sc 34%"}, {"frequency_cm-1": 241, "symmetry": "B2g", "relative_intensity": null, "raman_active": true, "kinetic_energy": "O 98%"}, {"frequency_cm-1": 265, "symmetry": "B1u (∥ c)", "relative_intensity": 10, "raman_active": false, "kinetic_energy": "O 69%, Sc 26%"}, {"frequency_cm-1": 273, "symmetry": "B2u (∥ b)", "relative_intensity": 57, "raman_active": false, "kinetic_energy": "Sc 77%, O 16%"}, {"frequency_cm-1": 273, "symmetry": "B3u (∥ a)", "relative_intensity": 59, "raman_active": false, "kinetic_energy": "O 61%, Sc 38%"}, {"frequency_cm-1": 277, "symmetry": "B1u (∥ c)", "relative_intensity": 40, "raman_active": false, "kinetic_energy": "Sc 49%, O 45%"}, {"frequency_cm-1": 282, "symmetry": "B3g", "relative_intensity": null, "raman_active": true, "kinetic_energy": "O 93%"}, {"frequency_cm-1": 290, "symmetry": "Ag", "relative_intensity": null, "raman_active": true, "kinetic_energy": "O 100%"}, {"frequency_cm-1": 296, "symmetry": "Au", "relative_intensity": null, "raman_active": false, "kinetic_energy": "O 56%, Sc 44%", "motion": "stretches Sc–O"}, {"frequency_cm-1": 314, "symmetry": "B2u (∥ b)", "relative_intensity": 61, "raman_active": false, "kinetic_energy": "O 74%, Sc 24%"}, {"frequency_cm-1": 314, "symmetry": "B3u (∥ a)", "relative_intensity": 43, "raman_active": false, "kinetic_energy": "Sc 50%, O 50%"}, {"frequency_cm-1": 323, "symmetry": "B1u (∥ c)", "relative_intensity": 53, "raman_active": false, "kinetic_energy": "O 69%, Sc 29%"}, {"frequency_cm-1": 325, "symmetry": "B2g", "relative_intensity": null, "raman_active": true, "kinetic_energy": "O 99%"}, {"frequency_cm-1": 326, "symmetry": "B3u (∥ a)", "relative_intensity": 49, "raman_active": false, "kinetic_energy": "O 57%, Sc 35%"}, {"frequency_cm-1": 337, "symmetry": "B1g", "relative_intensity": null, "raman_active": true, "kinetic_energy": "O 92%"}, {"frequency_cm-1": 347, "symmetry": "Au", "relative_intensity": null, "raman_active": false, "kinetic_energy": "Sc 90%", "motion": "stretches Sc–O"}, {"frequency_cm-1": 348, "symmetry": "B2u (∥ b)", "relative_intensity": 13, "raman_active": false, "kinetic_energy": "Sc 95%", "motion": "stretches Sc–O"}, {"frequency_cm-1": 353, "symmetry": "B1u (∥ c)", "relative_intensity": 74, "raman_active": false, "kinetic_energy": "Sc 64%, O 35%", "motion": "stretches Sc–O"}, {"frequency_cm-1": 356, "symmetry": "Ag", "relative_intensity": null, "raman_active": true, "kinetic_energy": "O 99%"}, {"frequency_cm-1": 380, "symmetry": "B1u (∥ c)", "relative_intensity": 1, "raman_active": false, "kinetic_energy": "Sc 73%, O 20%", "motion": "stretches Sc–O"}, {"frequency_cm-1": 404, "symmetry": "B3g", "relative_intensity": null, "raman_active": true, "kinetic_energy": "O 100%"}, {"frequency_cm-1": 408, "symmetry": "B2g", "relative_intensity": null, "raman_active": true, "kinetic_energy": "O 99%"}, {"frequency_cm-1": 410, "symmetry": "B3u (∥ a)", "relative_intensity": 11, "raman_active": false, "kinetic_energy": "Sc 55%, O 39%", "motion": "stretches Sc–O"}, {"frequency_cm-1": 412, "symmetry": "Ag", "relative_intensity": null, "raman_active": true, "kinetic_energy": "O 100%"}, {"frequency_cm-1": 446, "symmetry": "Au", "relative_intensity": null, "raman_active": false, "kinetic_energy": "O 90%", "motion": "stretches Sc–O"}, {"frequency_cm-1": 449, "symmetry": "B1u (∥ c)", "relative_intensity": 0, "raman_active": false, "kinetic_energy": "O 92%"}, {"frequency_cm-1": 454, "symmetry": "B2u (∥ b)", "relative_intensity": 0, "raman_active": false, "kinetic_energy": "O 94%", "motion": "stretches Sc–O"}, {"frequency_cm-1": 467, "symmetry": "B3g", "relative_intensity": null, "raman_active": true, "kinetic_energy": "O 100%", "motion": "stretches Sc–O"}, {"frequency_cm-1": 468, "symmetry": "B3u (∥ a)", "relative_intensity": 34, "raman_active": false, "kinetic_energy": "O 96%", "motion": "stretches Sc–O"}, {"frequency_cm-1": 469, "symmetry": "B1g", "relative_intensity": null, "raman_active": true, "kinetic_energy": "O 100%", "motion": "stretches Sc–O"}, {"frequency_cm-1": 475, "symmetry": "Au", "relative_intensity": null, "raman_active": false, "kinetic_energy": "O 95%", "motion": "stretches Sc–O"}, {"frequency_cm-1": 477, "symmetry": "B2u (∥ b)", "relative_intensity": 34, "raman_active": false, "kinetic_energy": "O 94%", "motion": "stretches Sc–O"}, {"frequency_cm-1": 478, "symmetry": "Ag", "relative_intensity": null, "raman_active": true, "kinetic_energy": "O 100%", "motion": "stretches Sc–O"}, {"frequency_cm-1": 499, "symmetry": "B2g", "relative_intensity": null, "raman_active": true, "kinetic_energy": "O 100%"}, {"frequency_cm-1": 502, "symmetry": "B1u (∥ c)", "relative_intensity": 19, "raman_active": false, "kinetic_energy": "O 94%", "motion": "stretches Sc–O"}, {"frequency_cm-1": 532, "symmetry": "B3u (∥ a)", "relative_intensity": 3, "raman_active": false, "kinetic_energy": "O 66%, Sc 33%"}, {"frequency_cm-1": 603, "symmetry": "B1g", "relative_intensity": null, "raman_active": true, "kinetic_energy": "O 98%", "motion": "stretches Sc–O"}, {"frequency_cm-1": 641, "symmetry": "B2g", "relative_intensity": null, "raman_active": true, "kinetic_energy": "O 100%", "motion": "stretches Sc–O"}, {"frequency_cm-1": 660, "symmetry": "B3g", "relative_intensity": null, "raman_active": true, "kinetic_energy": "O 100%", "motion": "stretches Sc–O"}]}, "ground_state": {"method": "r²SCAN+U", "program": "dft", "energy_above_hull_meV_per_atom": 0, "magnetic_order": "antiferromagnetic", "kind_of_order_is_decided_in_this_method": false}, "notes_on_the_results": {"notes": ["The Born charges, as means over directions and each element's atoms, are 4.24 for Ce, 4.16 for Sc and −2.80 for O. A line's dipole needn't follow from the mean Born charges, since their principal values run from −3.32 to −2.14 for O.", "The polar mode at 47 cm⁻¹ is so soft that a small error in the forces would move it far.", "The remaining notes are on the crystal's structure and ground state.", "Learned potentials relaxed some other structures of this formula and put them higher, and DFT didn't calculate them, so one may still be lower.", "The magnetic order is undecided, since the lowest states are too close to rank with confidence.", "The gap depends on the order: in r²SCAN+U and on the same k-points, another state, with a net moment of 0.5 μB per formula unit, has a gap that is 0.16 eV narrower."]}, "run_times": {"this_property": ["r²SCAN+U finite-difference Γ-point phonons with their ground state (20 atoms, 72 k-points, spin-polarised): 50 min on 16 vCPUs (AMD EPYC).", "r²SCAN+U single point with Berry-phase polarisation, 18 runs (20 atoms, 100 k-points, spin-polarised): 81 s to 5.1 min each on 16 vCPUs (AMD EPYC), summing to 59 min.", "HSE06 single point (20 atoms, 24 k-points, spin-polarised): 5.5 min on 16 vCPUs (AMD EPYC).", "HSE06 DFPT permittivity and Born charges with their ground state (20 atoms, 24 k-points, spin-polarised): 30 min on 32 vCPUs (AMD EPYC).", "Together these used 46 vCPU-hours."]}}